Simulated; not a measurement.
{"material": "amorphous Ta₅₈Si₁₉Ti₁₆Hf₇ oxide", "nominal_atomic_percent": {"Hf": 2.13, "O": 69.6, "Si": 5.78, "Ta": 17.63, "Ti": 4.86}, "how_its_cells_were_made": "The learned potential PET-MAD-S 1.6 cooled 6 melts of about 102 atoms (starting temperature 3900 to 4500 K) at 86 to 99 K/ps, with its pressure corrected to DFT's, to 45% of their starting temperature, and then to 300 K in a few ps. VASP, in r²SCAN+rVV10 without spin, then relaxed each glass's atoms and volume at 0 K. Springs kept the hot anions from pairing. So fast a quench leaves more disorder than a real glass has, and the composition may really crystallise or unmix.", "cell": "Number 2 of 6. One cell's values scatter about the glass's.", "atoms_in_the_cell": {"Hf": 2, "O": 71, "Si": 6, "Ta": 18, "Ti": 5}, "structure": {"method": "A learned potential's quench, last relaxed in r²SCAN+rVV10 by our DFT code.", "cubic_cell_side_angstrom": 11.332, "positions_angstrom": {"Hf": [[7.4, 4.51, 5.25], [4.69, 3.54, 7.05]], "O": [[5.36, 2.42, 0.33], [9.96, 8.73, 9.32], [4.37, 5.63, 2.83], [3.41, 9.72, 9.47], [2.91, 2.29, 10.79], [4.68, 0.59, 9.72], [9.37, 7.17, 2.24], [9.77, 7.31, 4.98], [5.13, 10.24, 7.42], [0.91, 9.18, 8.69], [2.86, 8.23, 7.1], [6.94, 4.26, 1.2], [4.3, 5.41, 7.97], [6.42, 7.61, 1.85], [9.59, 4.27, 0.66], [0.92, 4.48, 11.29], [0.73, 2.57, 6.69], [7.25, 1.88, 2.23], [3.83, 8.14, 3.15], [4.42, 2.5, 2.82], [10.02, 11.03, 10.55], [11.09, 5.02, 5.11], [3.1, 2.28, 8.23], [9.37, 2.28, 10.37], [6.08, 9.14, 9.73], [6.13, 11.07, 0.6], [0.48, 2.73, 9.5], [10.79, 6.08, 10.23], [11.21, 0.11, 3.19], [7.34, 4.5, 9.91], [5.42, 4.14, 5.05], [0.5, 8.16, 11.05], [5.03, 3.3, 9.33], [10.73, 0.63, 8.12], [0.2, 8.89, 2.84], [2.02, 0.0, 7.38], [5.05, 5.83, 11.31], [1.84, 6.64, 9.07], [0.71, 10.57, 0.88], [3.65, 6.41, 5.52], [1.1, 1.85, 1.66], [7.94, 9.01, 3.65], [3.38, 10.19, 5.35], [6.69, 4.42, 7.24], [7.01, 6.57, 4.85], [8.87, 5.37, 6.45], [7.25, 0.0, 6.12], [5.64, 1.87, 6.88], [1.71, 5.02, 6.8], [9.69, 4.4, 8.71], [0.3, 6.11, 2.1], [2.27, 4.72, 3.81], [5.09, 11.16, 3.16], [9.5, 9.96, 1.66], [0.61, 2.5, 4.1], [9.92, 2.22, 2.41], [7.56, 8.85, 7.0], [5.96, 9.2, 5.21], [1.36, 0.2, 9.99], [7.96, 6.9, 8.71], [2.72, 6.68, 0.93], [8.1, 1.78, 7.89], [8.12, 8.45, 11.19], [3.56, 0.06, 0.88], [8.48, 4.47, 3.51], [1.25, 7.17, 4.4], [7.77, 2.54, 5.4], [3.2, 3.22, 5.52], [8.07, 10.63, 8.96], [4.39, 8.75, 0.54], [10.95, 6.77, 7.25]], "Si": [[11.01, 10.24, 2.14], [4.02, 2.05, 9.6], [10.23, 6.07, 5.97], [6.48, 10.01, 6.59], [0.01, 1.69, 2.87], [7.2, 1.58, 6.55]], "Ta": [[1.3, 3.8, 5.29], [2.86, 6.32, 7.42], [9.19, 0.85, 9.15], [0.14, 9.95, 10.3], [3.24, 9.95, 7.63], [0.99, 6.29, 0.41], [4.66, 7.06, 1.41], [5.9, 4.18, 10.99], [8.22, 8.46, 1.8], [0.07, 7.4, 8.95], [5.61, 1.19, 1.77], [7.95, 8.72, 9.34], [2.03, 0.89, 0.35], [8.51, 3.45, 2.0], [4.89, 10.18, 10.71], [1.15, 1.56, 8.15], [10.54, 3.93, 10.34], [4.51, 9.68, 4.08]], "Ti": [[4.07, 3.9, 3.82], [11.05, 7.27, 3.4], [2.91, 6.57, 3.97], [7.84, 8.03, 5.14], [8.04, 5.12, 8.33]]}}, "density": {"method": "The volume that VASP's r²SCAN+rVV10 gave after the learned potential's quench.", "known_error": "It was 4% from the measured density (root mean square) in 45 oxide glasses and dense films.", "g_per_cm3": 5.89}, "thermal_conductivity": {"method": "Calculated by the harmonic theory of Allen and Feldman, in r²SCAN+rVV10 without spin, by our plane-wave PAW DFT code. That relaxed the cell's atoms again at its volume, to 0.003 eV/Å, and found its force constants by perturbation theory, at 500 eV and Γ. They were interpolated to 4×4×4 wavevectors, with the long-ranged forces of the Born charges. A mode's diffusivity sums its couplings to the others by the heat flux, and we gave that sum's delta function a Gaussian's standard deviation of 1.1 meV, which is four spacings of the lower half of the modes. The modes have Bose–Einstein statistics, and the structure is frozen at every temperature. Anharmonicity, the long free paths of sound waves, any electrons' heat and a film's interfaces are left out.", "known_error": "It usually reads low, and it failed its check on films. For about 55 bulk oxide glasses at room temperature, it gave a median 0.8 of the measured value, and 0.65 to 1.1 for eight in ten. About a quarter of those were measured as diffusivities, which we multiplied by our own heat capacities. For 19 oxide and nitride films the median was 0.8 too, but that range was 0.5 to 1.6, and it predicted the changes between one laboratory's films no better than assuming none. In–Zn and In–Ga–Zn oxides read 0.45 to 0.75, and no oxide of Hf or Zr could be checked. Other temperatures are nearly unchecked, and the cold values can be much lower still, as Si₃N₄'s was at 100 K.", "at_300_k_w_per_m_k": 0.668, "along_x_y_and_z_at_300_k_w_per_m_k": [0.676, 0.72, 0.609], "by_temperature_w_per_m_k": {"100 K": 0.354, "150 K": 0.473, "200 K": 0.557, "250 K": 0.62, "300 K": 0.668, "400 K": 0.734, "500 K": 0.774, "600 K": 0.8}}, "dielectric_response": {"method": "Perturbation theory in r²SCAN+rVV10 by our DFT code, on a shifted 2×2×2 mesh, with the ions' part from the harmonic modes at Γ. One soft mode can dominate that part in a cell.", "known_error": "These weren't themselves checked against measurements. In 356 oxide cells both constants were a median 2% above those of a method in VASP, whose static constant erred by about 25% against measured oxides. That one was 1.6 to 1.8 times too high for five of nine films with much La or Zr, and only 0.4 to 0.6 of the four highest measured constants, those of Nb₂O₅, SrTa₂O₆, LaLuO₃ and a bismuth borate.", "electronic_dielectric_constant": 3.82, "static_dielectric_constant": 15.1, "mean_born_charges_e": {"Hf": 5.37, "O": -2.35, "Si": 3.88, "Ta": 6.08, "Ti": 4.66}}, "run_times": ["r²SCAN+rVV10 relaxation, perturbation theory with a field and Allen–Feldman sums in our DFT code (102 atoms): 596 s on 16 vCPUs (AMD EPYC)."]}